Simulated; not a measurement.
{"formula": "MgInGaSe4", "space_group": "I-4", "property": "piezoelectric response", "method": {"name": "r²SCAN+rVV10, from the Berry phases and stresses of strained cells, the Born charges and the vibrations at Γ, at 0 K, with the response to a field in r²SCAN", "program": "dft", "known_error": "In our tests of r²SCAN on three crystals like wurtzite, d₃₃ was 2 to 20% from the measured one, and a soft crystal's coefficients, or those whose electrons' and atoms' parts largely cancel, can be much further off."}, "notes": ["The coefficients are the independent ones of one domain, in Voigt's notation, with x along a and y in the plane of a and b. e is for a held strain, and d for a free crystal. Both change sign in the inverted crystal.", "The remaining notes are on the crystal's structure and ground state.", "The gap in r²SCAN+rVV10 is typically 20 to 30% too narrow, by our tests."], "values": {"largest_longitudinal_e_C_per_m2": 0.24, "largest_longitudinal_d_pC_per_N": 4.8, "largest_shear_d_pC_per_N": 10.5, "size_of_hydrostatic_d_pC_per_N": 0.0, "largest_longitudinal_g_mV_m_per_N": 60.3, "largest_thickness_coupling_k2_percent": 1.1, "largest_shear_thickness_coupling_k2_percent": 2.3, "largest_clamped_film_e31f_C_per_m2": 0.23, "largest_harvesting_figure_GPa": 0.62, "e_C_per_m2": {"e14": -0.2, "e15": 0.04, "e31": 0.03, "e36": -0.22}, "d_pC_per_N": {"d14": -7.0, "d15": 1.3, "d31": 0.8, "d36": -10.4}, "elastic_constants_GPa": {"C11": 49.2, "C12": 22.9, "C13": 32.4, "C33": 50.7, "C44": 28.0, "C66": 21.4, "C16": -0.5}}, "structure": {"cell": {"a": 5.873, "c": 10.936}, "sites": [["Mg", "2a", 0, 0, 0], ["In", "2b", 0, 0, 0.5], ["Ga", "2c", 0, 0.5, 0.25], ["Se", "8g", 0.2461, 0.2509, 0.8594]], "relaxed_in": "r²SCAN+rVV10", "starting_structure": "a calculated one from the Alexandria database"}, "ground_state": {"method": "r²SCAN+rVV10", "program": "dft", "energy_above_hull_meV_per_atom": 7, "magnetic_order": "none"}, "notes_on_the_results": {"notes": ["The longitudinal e is largest in size along (x, y, z) = (0.53, 0.62, 0.58), at −0.24 C/m². Of that, +0.53 comes from the electrons with the atoms held, and −0.77 from the atoms' shifts.", "A plate's most nearly longitudinal thickness vibration has a coupling k² of up to 1.1%, with the plate's normal along (x, y, z) = (0.54, 0.65, 0.53). Along it, the static permittivity with the cell held is 8.7, and the stiffness against stretching is 69 GPa. A shear thickness vibration's k² is up to 2.3%, with the normal along (x, y, z) = (−0.06, 0.73, 0.68). Its motion is along (x, y, z) = (1.00, 0.07, 0.02), with an e of 0.21 C/m² in size and a stiffness at zero field of 24.4 GPa. The static permittivity along that normal is 8.9.", "In a film that its substrate holds in the plane, the transverse coefficient e₃₁,f, which is the charge on its faces for a stretch in the plane, is up to 0.23 C/m² in size, with the film's normal along c. With that normal, e₃₁,f is −0.23 C/m² for a stretch along (x, y, z) = (0.66, 0.75, 0.00), against +0.23 for one across that. Of the −0.23, +0.51 comes from the electrons with the atoms held, and −0.74 from the atoms' shifts, to which the vibration at 215 cm⁻¹ (62% Se, 27% Ga and 11% In, by kinetic energy) gives −0.63. The harvesting figure e₃₁,f²/ε is up to 0.62 GPa, with the normal along c, where the film's relative permittivity is 9.2.", "In size, the largest longitudinal d is 4.8 pC/N, along (x, y, z) = (0.53, 0.62, 0.58). The largest voltage coefficient g of a plate with electrodes on its faces, which is d over the free crystal's permittivity, both along its normal, is 60.3 mV m/N, along (x, y, z) = (0.53, 0.63, 0.57). The largest shear coefficient of any cut is 10.5 pC/N in size, with the field along c, and the shear in the plane normal to the field. The crystal isn't polar, so an equal pressure on all sides gives no polarisation."]}, "run_times": {"this_property": ["r²SCAN+rVV10 finite-difference Γ-point phonons with their ground state (7 atoms, 75 k-points): 27 s on 16 vCPUs (AMD EPYC).", "r²SCAN DFPT permittivity and Born charges with their ground state (7 atoms, 75 k-points, further k-points of its own for the field's response): 22 s on 16 vCPUs (AMD EPYC).", "r²SCAN+rVV10 single point with Berry-phase polarisation, 5 runs (7 atoms, 5×5×5 k-mesh): 12 to 26 s each on 4 vCPUs (Intel Xeon), summing to 1.8 min.", "Together these used 20 vCPU-minutes."]}}